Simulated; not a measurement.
{"formula": "BaMg2Sn2", "space_group": "I4/mmm", "property": "orbital make-up of the electronic states", "method": {"name": "r²SCAN, with Löwdin's projections of the states", "program": "our DFT code", "known_error": "In our tests on 61 crystals, our DFT code and VASP agreed within 0.05 eV on a centre and 1 point on a share nine times in ten, but another choice of orbitals often changes a share by 10 to 60% of itself, and typically moves a centre by 0.1 eV, or by 0.3 for an early metal's d and 0.7 for a metal's p."}, "notes": ["Our DFT code projects the states on free atoms' orbitals, made orthogonal by Löwdin's method, and our own script averages over energy, so counts and shares are approximate.", "A shell's centre is the mean energy of the middle 80% of its filled states, over all its element's atoms, and its marks are the means around their 10% and 90% points. Its count includes its share of the bonds, so a formally empty shell has one too.", "Energies are from the Fermi level, and states are counted down to −17 eV. A shell may have gaps between its marks, so its centre is a mean and needn't be a level. Weight in a distant band can pull a mark far out, and the centre too.", "Densities of states are of both spins, and are converged to about 5%, except beside narrow peaks and in dips. Those at the Fermi level are averaged over about 0.1 eV, so beside a steep edge they take in its tail.", "The rest of the states lies in shells that aren't named, such as most elements' outer s, or in no orbital, as between the atoms. Most metals' empty p shells aren't projected on, so their neighbours' counts and shares take in part of that weight.", "The empty d shell of Ba is projected on for the shares, and not for the counts.", "The d shell of Ba is wide enough to take in part of the neighbours' states, so its weight at the Fermi level can be too high.", "These states are calculated without spin–orbit coupling, which would split Ba 5p and Sn 5p."], "values": {"filled_shells": {"Ba 5p": {"electrons_per_atom": 6.0, "centre_eV": -14.32, "lower_mark_eV": -14.4, "upper_mark_eV": -14.2}, "Sn 5s": {"electrons_per_atom": 1.6, "centre_eV": -7.68, "lower_mark_eV": -8.8, "upper_mark_eV": -4.4}, "Sn 5p": {"electrons_per_atom": 4.0, "centre_eV": -2.33, "lower_mark_eV": -4.7, "upper_mark_eV": -0.8}}, "states_at_the_fermi_level_per_eV_per_atom": 0.21, "mean_states_per_eV_per_atom_in_ranges_from_the_fermi_level": {"−1.5 to 0 eV": 0.33, "−0.3 to 0 eV": 0.19, "0 to 0.3 eV": 0.4, "0 to 1.5 eV": 0.35}, "shares_at_the_fermi_level_percent": {"Sn 5p": 47, "Ba 5d": 29, "Sn 5s": 6, "the rest": 18}, "states_at_the_fermi_level_per_eV_per_atom_of_its_element": {"Ba 5d": 0.3, "Sn 5s": 0.034, "Sn 5p": 0.25}}, "structure": {"cell": {"a": 4.903, "c": 12.296}, "sites": [["Ba", "2a", 0, 0, 0], ["Mg", "4d", 0, 0.5, 0.25], ["Sn", "4e", 0, 0, 0.3809]], "relaxed_in": "r²SCAN", "starting_structure": "a calculated one from the Alexandria database"}, "ground_state": {"method": "r²SCAN", "program": "our DFT code", "energy_above_hull_meV_per_atom": 0, "magnetic_order": "none"}, "notes_on_the_results": {"notes": ["Within 1.5 eV of the Fermi level the density of states, per eV and atom and averaged over about 0.1 eV, is highest (0.65) at the lower end of that range. Within 1.5 eV of the Fermi level it is lowest (0.18) at −0.05 eV."]}, "run_times": {"this_property": ["Our DFT code, r²SCAN single point with density of states, 2 runs (5 atoms, 8×8×8 k-mesh, 15×15×15 k-mesh for the density of states): 9 to 11 s each on 16 vCPUs (AMD EPYC).", "Of these, the runs added for the analysis of the shells (methods run: r²SCAN) used 2.4 vCPU-minutes.", "Of these, the runs added for the analysis of the Fermi level (methods run: r²SCAN) used 2.9 vCPU-minutes.", "A calculation may also rest on runs that weren't added for it."]}}